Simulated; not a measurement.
{"defect": "interstitial H", "place": "0.1 Å into the amorphous Si₃N₄ from interface 2, the N face, (000-1), of Al₀.₂₅Ga₀.₇₅N under Si₃N₄", "stack": "Si₃N₄ on the polar faces of Al₀.₂₅Ga₀.₇₅N", "series": ["interstitial H in a stack of Si₃N₄ on the polar faces of Al₀.₂₅Ga₀.₇₅N, by its depth at interface 2, the N face, (000-1), of Al₀.₂₅Ga₀.₇₅N under Si₃N₄"], "model": "The clean cell has 292 atoms and is 11.5 × 11.5 Å in the plane. It repeats 12 Å of Al₀.₂₅Ga₀.₇₅N and 11 Å of amorphous Si₃N₄, with no vacuum. In the plane the Al₀.₂₅Ga₀.₇₅N has r²SCAN's lattice constant of GaN (a = 3.184 Å). About a quarter of each plane's cations are Al, at random, but its band edges are an ordered alloy's. The film is one small network of about 3.0 g/cm³, which stands in for the glass. 10% of its atoms are H, which its band edges and permittivity leave out. Interface 1 has ten Ga–N and three Al–N bonds to the film. Interface 2 has seven N–Si bonds to the film, with three threefold N atoms left unbonded to it. Both faces' bonding was chosen by counting electrons, to fill every bond and to offset the crystal's polarisation. In r²SCAN the highest filled level, which lies mostly on N in the film, is 0.5 eV over the channel's valence edge. The cell has one twofold N atom, five fourfold N atoms and one fivefold Si atom. The cell has the bonds of a model of Si₃N₄ on the polar faces of GaN. That is one of 48 networks that were annealed by switching bonds under a model of springs, with 21 H atoms on chosen sorts of site. The learned potential PET-MAD relaxed the lowest, and r²SCAN chose among eight for a low energy, a clean gap, a small field in the channel and a usual density. The cell was aged until 47 anneals and pushes with PET-MAD proposed nothing that r²SCAN put 0.01 eV lower. r²SCAN then relaxed its atoms and its period. A real interface has many local structures, and this is only one.", "method": "Plane-wave PAW DFT in our DFT code, with waves that fade out about a cutoff of 510 eV and end at 561, the one k-point (¼, ¼, ¼) and 0.01 eV of Gaussian smearing. The meta-GGA r²SCAN and the screened hybrid HSE06 each relaxed all the atoms, at a fixed lattice. The learned potential PET-MAD, which knows no charge, relaxed 70 starts near this site and proposed 19 forms. Rough neutral single points, and then the relaxed states' orbitals, suggested which charges could be stable with the Fermi level between about 0.0 and 4.9 eV on HSE06's scale below. No charge past ±4 was tried, nor past ±2 in a cell that differs from the clean one only by an O atom or an added H. r²SCAN relaxed the likeliest forms, and some that were built by rule, with the charge +1, 0 or −1. In each charge that it held, it also relaxed any new form among the lowest two that another learned potential found from those forms and 32 or more distortions. That search had two rounds, whose starts and forms are counted together, repeats included. The second had more and other distortions, and handed up to twice as many forms to r²SCAN. HSE06 relaxed the lowest of them and further starts, with the charge +1, 0 or −1. Each charge's lowest state was then solved again, in every functional, with a free spin and a search for lower electronic states. A charge counts only if it stays at the defect. Its periodic images are removed by this study's own solution of Komsa and Pasquarello's model, with a Gaussian charge and a fitted dipole between layers of calculated permittivity, lined up at the far atoms. As a check, HSE06 relaxed each state again in a cell of twice the area, without that search. A layer's band edges are calculated apart, in the same functional on a k-mesh, and lined up by the potential at its inner atoms. They are the bulk material's, and lack a thin layer's confinement, though a monolayer's are those of the lone sheet. A crystal's have r²SCAN's shift from spin–orbit coupling, which nothing else has, and a glass's lie in the tails of its bands. No energy has vibrations or temperature.", "known_errors": "Against 10 measured levels of dangling bonds at Si and SiC under SiO₂, HSE06 was 0.58 eV off on average (28% of the gap). That failed our check, as it did no better between like cases than predicting no change. On Si its +1/0 levels were on average 0.31 eV too low (28%), and its 0/−1 levels 0.13 eV too high (12%). On SiC those of a C adatom over a second-layer C, which may not be the measured centre, were 2.01 eV too high (62%). On the hollow site, which was tried afterwards, its +1/0 level was 0.43 eV too low (13%), and its 0/−1 level 0.92 eV too high (28%). Against 46 measured levels of main-group defects in bulk crystals, placed in the middle of such stacks' channels, HSE06 gave a value for 43, and was 0.13 eV off on average (7% of the gap). That missed our marks, but beat predicting no change between like cases. Against 24 measured levels of transition metals placed likewise, HSE06 was 0.18 eV off on average (13% of the gap). That passed our check. Against 9 measured levels in insulators, which are less surely assigned, HSE06 gave a value for 7, and was 0.54 eV off on average (8% of the insulator's calculated gap), mostly too low. That missed our marks, but beat predicting no change between like cases. Against 36 measured valence offsets at insulators, HSE06 was 0.73 eV off on average (36% of their size), mostly too low. That missed our marks, but beat predicting no change between like cases. HSE06's isotropic hyperfine couplings were a median of 22% from 9 measured ones. That missed our marks, but beat predicting no change between like cases. This stack's HSE06 barrier for holes from Al₀.₂₅Ga₀.₇₅N into amorphous Si₃N₄, at its (0001) face, is 0.83 eV (19% of the latter layer's calculated gap) under one laboratory's measurement. This stack's HSE06 barrier for electrons from Al₀.₂₅Ga₀.₇₅N into amorphous Si₃N₄, at its (0001) face, is 0.70 eV (94%) over one laboratory's measurement. At the nitride's K centre (a dangling bond on Si with three N behind it), HSE06 had the neutral's spin on that Si, as measured, at 6 of 6 sites, and the measured negative U at 2 of 6 sites (with no value at 1). The mean of its two levels was 1.22 eV too low (27% of the gap). This is no independent check. A 4×4 k-mesh moved r²SCAN's formation energies of seven defects by up to 0.03 eV (about 1%) in a stack on Si that is 12 Å wide, and a Si vacancy's by 0.18 eV (about 5%) in one of 11 Å. The search for forms had one round unless the method says two, and it can miss a lower one, above all in a glass. After one round, a harder search put some charge over 0.1 eV lower in r²SCAN in 18 of 70 random defects, by 0.55 eV on average (19% of those formation energies) and up to 1.3. After two, a third round did so in 8 of 50 others, by 0.47 eV on average (23% of those formation energies) and up to 1.0. A state with fewer than two unpaired electrons had our DFT code's light search for lower electronic states, and its standard one lowered none of 180 such states. In 139 defects, VASP's r²SCAN levels on the same structures differed by 0.02 eV on average (0.8% of the first layer's HSE06 gap).", "notes": ["In HSE06's charge 0 the H is no atom or hydride, but still a proton on an anion, and each electron beyond charge +1 lies on the stack's own atoms beside it.", "In HSE06 the valence band of amorphous Si₃N₄ reaches into the gap of Al₀.₂₅Ga₀.₇₅N, to 0.50 eV, so a level or a Fermi level under that lies in that band."], "conventions": "Edges, levels and orbitals count from each functional's own valence edge of Al₀.₂₅Ga₀.₇₅N, where that layer comes nearest to the defect. A formation energy has the Fermi level there, and exchanges atoms with H₂ molecules. Atoms keep their numbers in the clean stack. The near atoms' places count from the defect's centre, with z across the layers. Each is at its periodic image nearest that, so a bond may cross the cell's edge. An IAO charge is an atom's charge in our DFT code's intrinsic atomic orbitals. A distortion includes any shift of whole layers against each other, which so small a cell can exaggerate.", "band_edges_eV": {"HSE06": {"Al₀.₂₅Ga₀.₇₅N": {"valence": 0.0, "conduction": 3.72}, "amorphous Si₃N₄": {"valence": 0.5, "conduction": 4.94}}, "HISS": {"Al₀.₂₅Ga₀.₇₅N": {"valence": 0.0, "conduction": 4.6}, "amorphous Si₃N₄": {"valence": 0.45, "conduction": 5.73}}, "TASK": {"Al₀.₂₅Ga₀.₇₅N": {"valence": 0.0, "conduction": 3.68}, "amorphous Si₃N₄": {"valence": 0.58, "conduction": 5.09}}, "r²SCAN": {"Al₀.₂₅Ga₀.₇₅N": {"valence": 0.0, "conduction": 2.9}, "amorphous Si₃N₄": {"valence": 0.58, "conduction": 4.13}}, "G₀W₀ from HSE06, in the bulk crystal, on HSE06's scale, with no like correction to the defect's levels": {"known_error": "G₀W₀'s edges aren't shown to be better than the hybrids'. It has no vertex terms or vibrations, its gap of Si is 1.41 eV, or 26% over the 1.12 measured at room temperature, and a start from r²SCAN made seven crystals' gaps 6 to 15% narrower.", "Al₀.₂₅Ga₀.₇₅N": {"valence": -0.83, "conduction": 3.66}}}, "lowest held charges as the Fermi level rises through the gap of Al₀.₂₅Ga₀.₇₅N": {"HSE06": ["+1", "−1"], "HISS": ["+1", "−1"], "TASK": ["+1", "−1"], "r²SCAN": ["+1", "−1"]}, "charge_states": [{"charge": "+1", "in_HSE06": {"net_spin_moment_mu_B": 0, "atoms": [{"atom": "H293", "bonds_angstrom": {"N1": 1.021}, "iao_charge": 0.3}], "new_bonds_angstrom": {"N1–H293": 1.02}, "largest_move_of_a_host_atom_angstrom": {"within 5 Å": 0.1, "beyond": 0.03}, "included_correction_for_periodic_images_eV": 0.11, "near_atoms_angstrom": {"H293": [0.12, -0.02, -0.03], "N1": [0.06, -0.1, 0.98], "Al16": [-1.24, 1.21, 1.47], "N274": [0.35, 1.94, -1.27], "Al22": [-0.32, -1.87, 1.53], "Ga17": [1.86, 0.39, 1.56], "N9": [-2.85, 0.67, 0.56], "Si187": [-0.17, 1.29, -2.8], "Si188": [2.14, 2.1, -0.8], "N249": [2.76, 0.61, -1.35], "H162": [-2.13, -2.34, -0.12], "H172": [-1.23, -1.08, -2.75], "N15": [-2.06, -2.31, 0.91], "N2": [-0.84, 3.0, 0.93], "N4": [2.24, 2.19, 0.92], "Si192": [-0.94, 3.03, -0.8], "Si221": [-2.97, 0.94, -1.34]}}, "change of HSE06's formation energy in a cell of twice the area, eV": 0.01, "higher_forms_without_the_electronic_search": {"r²SCAN": [{"eV_higher": 0.9, "net_spin_moment_mu_B": 0, "new_bonds_angstrom": {"N274–H293": 1.07}}, {"eV_higher": 1.14, "net_spin_moment_mu_B": 0, "new_bonds_angstrom": {"N1–H293": 1.04, "N7–Si188": 1.94}, "broken_bonds_angstrom": {"Si188–N274": 3.72}}, {"eV_higher": 1.74, "net_spin_moment_mu_B": 0, "new_bonds_angstrom": {"N249–H293": 1.04}}]}}, {"charge": "0", "calculated": "with carriers in a trap beside the site", "in_HSE06": {"net_spin_moment_mu_B": 1, "atoms": [{"atom": "H293", "bonds_angstrom": {"N1": 1.023}, "iao_charge": 0.3}, {"atom": "Si221", "bonds_angstrom": {"N183": 1.801, "N244": 1.842, "N251": 1.85}, "bond_angles_degrees": [95.6, 109.0, 124.4], "iao_charge": 1.05, "iao_charge_in_the_clean_stack": 1.44}, {"atom": "N9", "bonds_angstrom": {"Al16": 1.841, "Al30": 1.85, "Ga25": 1.912}, "bond_angles_degrees": [110.9, 111.3, 113.3], "iao_charge": -1.01, "iao_charge_in_the_clean_stack": -0.96}], "new_bonds_angstrom": {"N1–H293": 1.02}, "broken_bonds_angstrom": {"N9–Si221": 2.4}, "largest_move_of_a_host_atom_angstrom": {"within 5 Å": 0.41, "beyond": 0.22}, "hirshfeld_spins": {"Si221": 0.44, "N9": 0.12, "N251": 0.09}, "hyperfine_couplings_MHz": [{"atom": "Si221", "isotope": "Si-29", "isotropic": -893.5, "principal_values": [-988.8, -848.2, -843.4]}, {"atom": "N9", "isotope": "N-14", "isotropic": 53.8, "principal_values": [48.2, 48.3, 65.1]}, {"atom": "N251", "isotope": "N-14", "isotropic": 55.6, "principal_values": [52.1, 52.4, 62.4]}, {"atom": "N244", "isotope": "N-14", "isotropic": 19.8, "principal_values": [18.4, 18.5, 22.6]}], "localised_orbitals": [{"eV": 2.48, "spin": "up", "filling": 1.0, "share_on_the_near_atoms": 0.67, "largest_shares": {"Si221": 0.38, "N9": 0.15, "N251": 0.1}}], "included_correction_for_periodic_images_eV": 0.0, "near_atoms_angstrom": {"H293": [0.0, 0.0, 0.0], "N1": [0.01, -0.09, 1.02], "Al16": [-1.32, 1.2, 1.54], "N274": [0.36, 1.92, -1.33], "Ga17": [1.82, 0.39, 1.55], "Al22": [-0.37, -1.85, 1.55], "Si188": [2.12, 2.09, -0.82], "N249": [2.77, 0.62, -1.36], "H162": [-2.21, -2.27, -0.06], "Si187": [-0.14, 1.3, -2.89], "N9": [-2.99, 0.7, 0.95], "Si192": [-0.95, 2.98, -0.82], "N2": [-0.86, 2.97, 0.92], "Si221": [-2.77, 0.84, -1.44], "N4": [2.21, 2.19, 0.91], "H172": [-1.2, -1.02, -2.85], "N15": [-2.11, -2.29, 0.96], "N251": [-1.74, 0.7, -2.97], "Al30": [-3.43, -1.0, 1.54], "N244": [-2.67, 2.67, -1.32], "N183": [-4.3, -0.08, -1.68], "Ga25": [-4.36, 1.95, 1.41]}}, "change of HSE06's formation energy in a cell of twice the area, eV": 0.01, "higher_forms_without_the_electronic_search": {"r²SCAN": [{"eV_higher": 0.88, "net_spin_moment_mu_B": 1, "new_bonds_angstrom": {"N274–H293": 1.06}}, {"eV_higher": 1.68, "net_spin_moment_mu_B": 1}]}}, {"charge": "−1", "in_HSE06": {"net_spin_moment_mu_B": 0, "atoms": [{"atom": "H293", "bonds_angstrom": {"Si221": 1.466}, "iao_charge": -0.15}, {"atom": "N9", "bonds_angstrom": {"Al30": 1.804, "Al16": 1.824, "Ga25": 1.854}, "bond_angles_degrees": [113.1, 115.1, 120.4], "iao_charge": -1.08, "iao_charge_in_the_clean_stack": -0.96}, {"atom": "Si221", "bonds_angstrom": {"H293": 1.466, "N183": 1.779, "N251": 1.794, "N244": 1.818}, "bond_angles_degrees": [93.9, 98.8, 110.0, 110.2, 115.1, 124.4], "iao_charge": 1.26, "iao_charge_in_the_clean_stack": 1.44}], "new_bonds_angstrom": {"Si221–H293": 1.47}, "broken_bonds_angstrom": {"N9–Si221": 2.84}, "largest_move_of_a_host_atom_angstrom": {"within 5 Å": 0.64, "beyond": 0.31}, "included_correction_for_periodic_images_eV": 0.09, "near_atoms_angstrom": {"N1": [0.0, -0.09, 1.14], "H293": [-1.82, 0.13, -0.79], "Al16": [-1.28, 1.15, 1.58], "Ga17": [1.74, 0.37, 1.55], "N274": [0.36, 1.95, -1.36], "Al22": [-0.36, -1.79, 1.57], "Si188": [2.11, 2.08, -0.8], "H162": [-2.2, -2.23, 0.0], "N249": [2.79, 0.63, -1.37], "Si187": [-0.12, 1.33, -2.92], "Si192": [-0.94, 2.97, -0.8], "N2": [-0.85, 2.97, 0.93], "N4": [2.2, 2.19, 0.92], "H172": [-1.2, -0.99, -2.88], "N15": [-2.12, -2.29, 1.02], "N9": [-3.0, 0.71, 1.2], "Si221": [-2.77, 0.85, -1.63], "N251": [-1.74, 0.76, -3.09], "Al30": [-3.42, -1.0, 1.63], "N244": [-2.66, 2.63, -1.31], "N183": [-4.3, -0.05, -1.74], "Ga25": [-4.36, 1.94, 1.46]}}, "change of HSE06's formation energy in a cell of twice the area, eV": 0.02, "higher_forms_without_the_electronic_search": {"HSE06": [{"eV_higher": 0.18, "net_spin_moment_mu_B": 0, "new_bonds_angstrom": {"H172–N251": 1.05, "Si221–H293": 1.46}, "broken_bonds_angstrom": {"N171–H172": 1.72, "Si221–N251": 2.71}}], "r²SCAN": [{"eV_higher": 0.18, "net_spin_moment_mu_B": 0, "new_bonds_angstrom": {"H172–N251": 1.06, "Si221–H293": 1.46}, "broken_bonds_angstrom": {"N171–H172": 1.71, "Si221–N251": 2.7}}, {"eV_higher": 0.23, "net_spin_moment_mu_B": 0, "new_bonds_angstrom": {"H162–N173": 1.03, "Si221–H293": 1.46}, "broken_bonds_angstrom": {"N9–Si221": 2.74, "N15–H162": 2.2}}, {"eV_higher": 0.7, "net_spin_moment_mu_B": 0, "new_bonds_angstrom": {"Si216–H293": 1.51}}, {"eV_higher": 0.89, "net_spin_moment_mu_B": 0, "new_bonds_angstrom": {"Si188–H293": 1.46, "Si221–N274": 1.88}, "broken_bonds_angstrom": {"N9–Si221": 2.84, "Si188–N274": 3.5}}, {"eV_higher": 1.21, "net_spin_moment_mu_B": 0, "new_bonds_angstrom": {"N1–H293": 1.03}, "broken_bonds_angstrom": {"N9–Si221": 2.73}}, {"eV_higher": 1.25, "net_spin_moment_mu_B": 0, "new_bonds_angstrom": {"Si196–H293": 1.49, "Si220–N256": 2.03}}, {"eV_higher": 1.51, "net_spin_moment_mu_B": 0, "new_bonds_angstrom": {"Al22–H293": 1.66}, "broken_bonds_angstrom": {"Al22–N37": 3.0}}, {"eV_higher": 3.01, "net_spin_moment_mu_B": 0, "new_bonds_angstrom": {"Ga17–H293": 1.69, "Si188–H293": 1.62}}]}}], "agreement_of_the_functionals": {"formation_energies_of_one_sign": "3 of 3"}, "run_times": ["r²SCAN relaxation in our DFT code, 28 runs (292 to 293 atoms): 58 to 1,090 s each on 16 vCPUs (AMD EPYC, Intel Xeon, Intel Xeon 6975P-C).", "search of the defect's forms with the learned potential PET-MAD, 2 runs (293 atoms): 455 to 495 s each on 16 vCPUs (AMD EPYC, Intel Xeon).", "r²SCAN single point with a search for lower states in our DFT code, 4 runs (292 to 293 atoms): 137 to 300 s each on 16 vCPUs (AMD EPYC, Intel Xeon).", "r²SCAN rough single points on the proposed forms in our DFT code, 6 runs (293 atoms): 30 to 187 s each on 16 vCPUs (AMD EPYC, Intel Xeon).", "relaxations with a learned potential, and not DFT, 6 runs (293 atoms): 7 to 22 s each on one shared H100.", "HSE06 relaxation in our DFT code, 4 runs (292 to 293 atoms): 342 to 1,253 s each on 16 vCPUs (AMD EPYC, Intel Xeon, Intel Xeon 6975P-C).", "HSE06 single point with a search for lower states in our DFT code (292 atoms): 37 s on one H200.", "HSE06 relaxation in our DFT code (293 atoms): 374 s on 32 vCPUs (AMD EPYC).", "HSE06 single point with a search for lower states in our DFT code, 5 runs (293 atoms): 36 to 52 s each on one H100.", "HISS single point with a search for lower states in our DFT code, 3 runs (293 atoms): 50 to 69 s each on one H100.", "HISS single point with a search for lower states in our DFT code (292 atoms): 59 s on one H200.", "TASK single point with a search for lower states in our DFT code, 3 runs (293 atoms): 16 to 23 s each on one H100.", "TASK single point with a search for lower states in our DFT code (292 atoms): 134 s on 16 vCPUs (AMD EPYC).", "r²SCAN relaxation in our DFT code (292 atoms): 20 s on one H100.", "HSE06 relaxation in our DFT code (584 atoms): 32 s on one H200.", "HSE06 relaxation in our DFT code, 3 runs (585 atoms): 47 to 95 s each on one H100."]}